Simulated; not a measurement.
{"formula": "Ca2PaH8", "space_group": "Immm", "property": "relaxed structure and formation energy", "method": {"name": "r²SCAN", "program": "dft", "known_error": "On compounds of Pa to Cm in our tests, with or without rVV10, it missed over 50 measured formation enthalpies by 0.07 to 0.08 eV per atom and 147 volumes by 2.2% on average. Its competing phases and elements may have used any of our builds. Put on one zero, their energies agreed within 0.13 meV per atom in nine of ten, but about one magnetic run in fifty ended in another state."}, "notes": ["A learned potential took the relaxation's first steps, and DFT finished it. No distortion of lower symmetry was looked for, except any that an order of spins or orbitals brings, so the crystal may be unstable against one.", "The values with spin–orbit coupling rest on a further run, with no atom moved and the spins started along c. All the others leave it out. With Pa to Cm we haven't tested the coupling's effect on the formation energy against measurement, and it can differ much between functionals and between programs.", "The hull is built from a list of measured and predicted phases of these elements, in the same method. Most of those were relaxed by a learned potential and then loosely by DFT, which in a few left the potential's cell as it was.", "In our tests the cohesive energies of Th to Cm missed by up to 1 eV per atom.", "The states at the Fermi level are averaged over about 0.1 eV.", "The formation energy leaves out zero-point energy, which matters with so much hydrogen.", "A label such as H1 counts that element's sites, in the structure's order.", "The formation energy is relative to fcc Ca, tetragonal Pa and H₂ molecules.", "Our list of phases has no other structure of this formula, so none was compared.", "Few compounds of Pa have been made, so a missing competing phase is likelier than usual.", "A partly filled 5f shell has several states in r²SCAN, and a calculation can end in one that is up to 0.1 eV per atom above the lowest, with another gap and another ranking of the magnetic orders. In our tests, r²SCAN's volumes for metals with moments on uranium, plutonium or americium ran from 6% too small to 15% too large.", "Protactinium has no stable isotope, so this crystal is radioactive.", "r²SCAN can give a metal moments that are too large, or that the real one lacks, and can choose the wrong order."], "caution": "Some of these results are doubtful; see the notes after them.", "values": {"formation_energy_eV_per_atom": -0.562, "energy_above_hull_meV_per_atom": 0, "cohesive_energy_eV_per_atom": 3.22, "band_gap_eV": 0.0, "states_at_fermi_level_per_eV_per_atom": 0.14, "unenhanced_sommerfeld_coefficient_mJ_per_K2_per_mol_of_atoms": 0.34, "density_g_per_cm3": 4.73, "volume_Å3_per_atom": 10.19, "magnetic_order": "ferromagnetic", "kind_of_order_is_decided_in_this_method": false, "net_moment_μB_per_formula_unit": 1.0, "formation_energy_with_spin_orbit_eV_per_atom": -0.563, "band_gap_with_spin_orbit_eV": 0.0, "states_at_fermi_level_with_spin_orbit_per_eV_per_atom": 0.17, "dimensions_of_bonding": 3, "is_polar": false, "nearest_neighbours_Å": {"H–H": 2.14, "Pa–H": 2.25, "Ca–H": 2.26}, "neighbours": {"Ca": "12 H (8 at 2.26 to 2.37 and 4 at 2.74 to 2.84 Å)", "Pa": "12 H (4 at 2.25, 4 at 2.34 and 4 at 2.35 Å) [PaH₁₂ cuboctahedron]", "H1": "2 H at 2.14 Å, 2 Pa at 2.34 Å and 2 Ca at 2.37 Å", "H2": "2 H at 2.14 Å, 2 Pa at 2.35 Å and 4 Ca (2 at 2.74 and 2 at 2.84 Å)", "H3": "1 Pa at 2.25 Å and 3 Ca (2 at 2.26 and 1 at 2.37 Å)"}, "shortest_distances_of_other_pairs_Å": {"Ca–Ca": 3.59, "Pa–Pa": 3.59, "Ca–Pa": 3.59}, "lowest_mixture_of_other_formulas": [{"formula": "CaH2", "space_group": "Pnma", "share_of_atoms": 0.545, "formation_energy_eV_per_atom": -0.673, "structure_is_from": "the Materials Project"}, {"formula": "Pa4H15", "space_group": "I-43d", "share_of_atoms": 0.432, "formation_energy_eV_per_atom": -0.402, "structure_is_by_analogy": true}, {"formula": "H2", "share_of_atoms": 0.023}], "energy_above_that_mixture_meV_per_atom": -22}, "structure": {"cell": {"a": 3.589, "b": 5.601, "c": 11.157}, "sites": [["Ca", "4i", 0, 0, 0.3219], ["Pa", "2a", 0, 0, 0], ["H", "4h", 0, 0.2307, 0.5], ["H", "4j", 0.5, 0, 0.1365], ["H", "8l", 0, 0.2591, 0.1536]], "relaxed_in": "r²SCAN", "before_relaxation": {"source": "a calculated one from the Alexandria database", "space_group": "Immm", "cell": {"a": 3.568, "b": 5.538, "c": 11.111}, "sites": [["Ca", "4i", 0, 0, 0.3258], ["Pa", "2a", 0, 0, 0], ["H", "4h", 0, 0.235, 0.5], ["H", "4j", 0.5, 0, 0.133], ["H", "8l", 0, 0.2518, 0.1553]]}}, "notes_on_the_results": {"notes": ["Through its 12 H, Ca shares faces with 6 Ca and 5 Pa, an edge with 1 Ca, and corners with 2 Ca and 2 Pa. Through its 12 H, Pa shares faces with 10 Ca and 2 Pa, and corners with 4 Ca.", "The relaxed crystal is itself among the listed phases, one from Alexandria.", "The moments on protactinium are the spins alone, without the orbital moment, which opposes the spin and is usually as large or larger. The real moments on protactinium, and their order, may be quite different, and in many such metals they vanish.", "The magnetic order is undecided, since an order that lay near or below parallel spins in rougher runs has no final run on this structure.", "Its Fermi level lies about 0.4 eV above a gap of about 1.8 eV, with 1 electron between them for every 11 atoms. DFT can miss strong correlation in the 5f bands of protactinium, so the real states at the Fermi level may be quite different."]}, "run_times": {"relaxation_and_ground_state": ["The learned potential PET-MAD, first guess at the structure, which DFT may not use (11 atoms): 12 s on 4 vCPUs (Intel Xeon).", "r²SCAN single point, 5 runs (11 atoms): from 8 s (320 k-points, light settings) to 22 s (400 k-points, spin-polarised, light settings) on 4 vCPUs (Intel Xeon), summing to 72 s.", "r²SCAN single point, 12 runs (spin-polarised): from 4 s (11 atoms, 480 k-points, light settings) to 4.4 min (44 atoms, 256 k-points) on 16 vCPUs, summing to 9.3 min.", "r²SCAN relaxation, 3 runs (spin-polarised): from 24 s (11 atoms, 432 k-points, 6 steps) to 7.2 min (44 atoms, 256 k-points, 4 steps) on 16 vCPUs (Intel Xeon), summing to 12 min.", "r²SCAN single point with band energies, 3 runs (11 atoms, 880 k-points, spin-polarised): from 20 s (bands at 52 k-points) to 57 s (bands at 934 k-points) on 16 vCPUs, summing to 2.0 min.", "r²SCAN single point with density of states (11 atoms, 200 k-points, 1,600-point k-mesh for the density of states, spin-polarised): 11 s on 16 vCPUs (AMD EPYC).", "r²SCAN+SOC single point with density of states (11 atoms, 200 k-points, 1,600-point k-mesh for the density of states): 1.8 min on 16 vCPUs (Intel Xeon).", "Together these used 6.9 vCPU-hours."]}}